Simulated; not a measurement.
{"fragment": "SiH2C(CH3)(NCH3)2", "formula": "SiC4H11N2", "face": "NiSi(010)", "about": "Part of a network of reactions for the thermal atomic layer deposition of NiSi on itself. The slab was cut from the crystal at rev-vdW-DF2's lattice (a = 5.156, b = 3.364, c = 5.600 Å), and is 6.7 Å thick, with its lowest 40% of atoms held and Ni and Si outermost. In rev-vdW-DF2 its surface energy is 16% above that of the lowest face that was tried, (111), at chemical potentials midway between those of the film's equilibria with its two neighbouring solids. In rev-vdW-DF2's tests of this slab with Cl, CO and an adatom, a finer k-mesh than the energies' moved an energy of adsorption by up to 0.01 eV (0.9%), a wider cell (where the site was the same) by 0.05 eV (3.9%), and more held layers by 0.03 eV (2.3%), where the percentages are of those energies' mean size. Large adsorbates in the wide cell also shift the top atoms sideways, by up to 0.5 Å, which those tests don't cover. ", "method": "Plane-wave PAW DFT. rev-vdW-DF2 made the structures and vibrations, from starts that learned potentials proposed, and r²SCAN+rVV10, optB88-vdW and RPBE are single points on those structures. optB88-vdW is close kin to rev-vdW-DF2, so their agreement shows little, and RPBE has no dispersion, so it binds large fragments too weakly. A star marks what is adsorbed. Each fragment is alone in its cell on a clean face, where a film that grows is crowded and rough. Energies are electronic, with no zero-point energy unless they say so. The slab is Ni40Si40, with its lowest 32 atoms held, in a cell of 1.16 nm² by 25 Å, with a dipole correction. Its k-mesh is 2×2 shifted for structures and 3×3 shifted for energies, which are extrapolated from a Gaussian smearing of 0.2 eV. Each energy had a search for lower electronic states. rev-vdW-DF2's also tested for a magnet, and the other methods have spin only where it found one. Free molecules and solids were relaxed in rev-vdW-DF2 too, in cells and meshes of their own, and each method has one cutoff for them and the slab. Atoms count as bonded within 1.22 times the sum of their covalent radii plus 0.1 Å, and hollows of different stacking aren't told apart. Wavenumbers are with the slab held still, so by the reduced mass the stretch of a bond to one of its atoms is too low, by up to about half where that atom is much the lighter.", "search": "The learned potential PET-MAD relaxed 112 starts, which were made by docking it at random sites. It then tried 96 changes to the lowest. Another learned potential relaxed 144 more starts. DFT relaxed 4 of the proposed structures.", "known_errors": ["Against 9 binding energies of H, O and small molecules on Ru, Rh and Ir, derived from measurements, the mean absolute error was 0.33 eV (29% of the mean size) in rev-vdW-DF2, 0.49 (43%) in r²SCAN+rVV10, 0.33 (29%) in optB88-vdW and 0.29 (25%) in RPBE. In rev-vdW-DF2, all of them were too strong. RPBE's error is mostly that of NH₃ and two alkanes, which it binds too weakly or not at all. In rev-vdW-DF2, 7 differences between them of over 0.2 eV (0.61 on average) were 25% off, and 100% had the right sign. So rev-vdW-DF2 missed our pass mark (0.2 eV and 25%, with differences under 50% off and 85% right in sign). Trends between faces are barely tested. No measured case had a halogen, a precursor or a large ligand, or was on Mo or a compound.", "A random 75 early fragments were searched again, about three times as hard and from another seed. In rev-vdW-DF2 that found a state over 0.1 eV lower (3% of a mean formation energy) in 6 of them, by at most 0.8 eV. The larger ones among them had had about 50 to 65 starts on PET-MAD, where later ones have 112."], "first_starts_that_became_something_else_on_PET-MAD": {"SiH2N(C(CH3)(NCH3))(CH3)*": 30, "Me-amd* + SiH2*": 12, "cyclo[C(CH3)(SiH2)N(CH3)N(CH3)]*": 7, "cyclo[C(CH3)(NCH3)N(CH3)SiH2]*": 5, "others": 12}, "formation_energy_eV": {"reaction": "4 CH4(g) + 2 NH3(g) + SiH4(g) → SiH2C(CH3)(NCH3)2* + 7.5 H2(g)", "rev-vdW-DF2": 1.92, "r²SCAN+rVV10": 2.12, "optB88-vdW": 1.93, "RPBE": 4.76, "range": "2.84 eV, 106% of their mean size (0.20 eV without RPBE)", "signs": "agree"}, "in_rev-vdW-DF2": {"bonded": "N to 1 Si (×2); Si to 2 Ni; H to 1 Ni", "bonds_to_the_slab_Å": {"N5–Si(s)": [1.76], "Si11–Ni(s)": [2.28, 2.3], "H13–Ni(s)": [1.67], "N14–Si(s)": [1.78]}, "own_bonds_Å": {"C1–N5": 1.46, "N5–C6": 1.49, "C6–C7": 1.54, "C6–Si11": 1.95, "Si11–H12": 1.5, "Si11–H13": 1.61, "C6–N14": 1.47, "N14–C15": 1.44}, "bader_charge_e": -1.29, "bader_charges_e": {"C1": 0.32, "N5": -1.38, "C6": 0.04, "C7": 0.02, "Si11": 1.91, "N14": -1.4, "C15": 0.33}, "work_function_eV": {"clean": 5.01, "with_it": 4.18}, "d_band_centre_of_the_bonded_atoms_when_clean_eV": -1.77, "largest_move_of_a_slab_atom_Å": 0.21, "poses_and_their_eV_above_it_on_the_structures_mesh": [["N to 1 Si (×2); Si to 2 Ni; H to 1 Ni", 0.0], ["N to 1 Si (×2); Si to 2 Ni; H to 1 Ni", 0.12], ["N to 1 Si (×2); Si to 2 Ni; H to 1 Ni", 0.18], ["N to 1 Si (×2); Si to 2 Ni and 1 Si; H to 1 Ni", 0.34]], "structure_Å": "C1 0.00 0.00 2.56; H2 -0.76 -0.61 2.06; H3 -0.37 0.22 3.57; H4 0.92 -0.62 2.66; N5 0.24 1.21 1.79; C6 1.23 2.18 2.32; C7 1.24 2.18 3.86; H8 1.67 1.25 4.26; H9 0.23 2.29 4.29; H10 1.86 3.02 4.20; Si11 3.06 1.77 1.77; H12 3.98 1.96 2.93; H13 2.99 0.16 1.71; N14 0.98 3.52 1.79; C15 -0.22 4.15 2.26; H16 -1.15 3.77 1.76; H17 -0.19 5.24 2.07; H18 -0.35 4.02 3.35; Si(s) -0.43 1.27 0.16; Ni(s) 3.22 0.23 0.06; Ni(s) 3.79 2.83 -0.11; Si(s) 1.66 3.81 0.17"}, "run_times": ["a search for a fragment's poses with the learned potential PET-MAD (98 atoms): 699 s on 16 vCPUs (AMD EPYC).", "relaxations with a learned potential, and not DFT (98 atoms): 32 s on one shared H100.", "rev-vdW-DF2 relaxation of a slab, 5 runs (80 to 98 atoms): 40 to 224 s each on 16 vCPUs (AMD EPYC, Intel Xeon).", "rev-vdW-DF2 single point on a slab, with a search for lower electronic states, 3 runs (80 to 98 atoms): 38 to 545 s each on 16 vCPUs (Intel Xeon).", "r²SCAN+rVV10 single point on a slab, with a search for lower electronic states, 2 runs (80 to 98 atoms): 313 to 477 s each on 16 vCPUs (Intel Xeon).", "optB88-vdW single point on a slab, with a search for lower electronic states, 2 runs (80 to 98 atoms): 35 to 126 s each on 16 vCPUs (AMD EPYC, Intel Xeon).", "RPBE single point on a slab, with a search for lower electronic states, 2 runs (80 to 98 atoms): 28 to 52 s each on 16 vCPUs (AMD EPYC, Intel Xeon).", "rev-vdW-DF2 force constants of an adsorbate by finite differences in the DFT code, 3 runs (98 atoms): 1,200 to 1,224 s each on 16 vCPUs (Intel Xeon)."]}